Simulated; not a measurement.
{"formula": "Y2O2Te", "space_group": "I4/mmm", "property": "point defect", "of": {"defect": "interstitial O"}, "method": {"name": "HSE06 supercell at one k-point, with the atoms held where r²SCAN left them after a search in PBEsol, and corrected for its size", "program": "VASP 6.6.1, with our DFT code for the band gap and the permittivities, and pydefect 0.10.1 for the correction"}, "notes": ["Charges from 0 to −2 were calculated, in a supercell of 60 atoms whose images lie 11.1 Å apart. There, at one mean-value k-point, away from Γ, VASP relaxed nine defect structures with PBEsol, and then, with r²SCAN, the best at each charge that the defect held. A relaxation stops, often at its first step in the second functional, once it is predicted to gain under 4 meV more in the first or 8 meV in the second, and that gain is counted. One that runs out of steps may have up to 50 meV left. The size correction (after Kumagai and Oba) uses a static permittivity of 14 to 28 by axis.", "Only its likeliest places were calculated, so a lower one may have been missed. Only the nearest neighbours are listed, so longer bonds may be left out.", "The remaining notes are on the crystal's structure and ground state.", "The gap in r²SCAN is typically 20 to 30% too narrow, by our tests."], "structure": {"cell": {"a": 3.924, "c": 12.464}, "sites": [["Y", "4e", 0, 0, 0.3367], ["O", "4d", 0, 0.5, 0.25], ["Te", "2a", 0, 0, 0]], "relaxed_in": "r²SCAN", "starting_structure": "a calculated one from the Materials Project"}, "values": {"host_band_gap_eV": 1.65, "stable_charges": [0, -2], "further_charges_may_be_stable": true, "transition_levels": [{"charges": "0/-2", "above_valence_band_eV": 0.95, "below_conduction_band_eV": 0.7}]}, "ground_state": {"method": "r²SCAN", "program": "our DFT code", "energy_above_hull_meV_per_atom": 0, "magnetic_order": "none"}, "notes_on_the_results": {"notes": ["VASP then ran HSE06 on four of the defect's structures and on the perfect cell, with the atoms held. Those are the states that were stable in r²SCAN or might become so, and the hybrid hasn't tested any other charge. The valence-band top is the perfect cell's highest level, moved by r²SCAN's step from its k-point to the true top, and the gap of 1.7 eV is HSE06's by our DFT code. These values leave out spin–orbit coupling, which narrows the ground state's gap by 0.02 eV.", "As the Fermi level rises through the gap, the defect's charge goes from 0 to −2. (0/−2) lies 0.95 eV above the valence-band top and 0.70 eV below the conduction-band bottom. It takes more than one electron at once (negative U), and there the charge −1 lies 0.39 eV higher. No positive state was found to be stable in the gap.", "Counting from the valence-band top, the study from r²SCAN's energies, in the same gap, has (0/−2) at 0.93 eV.", "At a charge of −2, it has 2 Y at 2.03 Å. At a charge of 0, it has 1 Te at 2.05 Å and 2 Y at 2.23 Å.", "No run was made at a positive charge, since the search stops where PBEsol shows no level of the defect's own for more holes, so such a state isn't ruled out."], "on_the_method": {"known_error": "This sort of defect wasn't checked systematically, but donors' levels deeper than 0.1 eV were 0.3 eV from measured ones on average, and anion vacancies' 0.5 eV."}}, "run_times": {"this_property": ["Our DFT code, r²SCAN single point (5 atoms, 100 k-points): 4 s on 4 vCPUs (AMD EPYC).", "Our DFT code, HSE06 single point with band energies (5 atoms, 147 k-points, bands at 4 k-points): 6.1 min on 16 vCPUs (AMD EPYC).", "Our DFT code, r²SCAN single point with band energies (5 atoms, 243 k-points, bands at 4 k-points): 5 s on 4 vCPUs (AMD EPYC).", "Our DFT code, r²SCAN DFPT Γ-point phonons, permittivity and Born charges with their ground state (5 atoms, 147 k-points, further k-points of its own for the field's response): 34 s on 4 vCPUs (AMD EPYC).", "pydefect, finite-size charge corrections, 17 runs: 2 to 7 s each on 4 vCPUs, summing to 67 s.", "Its runs, timed or not, include those on the perfect crystal, and the semilocal search for the defect's structures."]}}